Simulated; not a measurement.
{"formula": "Zr2Ni2GaBi", "space_group": "I-42d", "property": "dielectric response", "method": {"name": "r²SCAN perturbation theory, at 0 K", "program": "dft", "known_error": "In our tests of r²SCAN on salts of Pb or Bi, without spin–orbit coupling, the static permittivity was typically 17% from the measured one and up to 68% (12 crystals), and the electronic permittivity was typically 26% too low where it was over 10 (6 crystals)."}, "notes": ["The indices and the reflectance, at normal incidence, hold well below the gap and above the vibrations, and the polarisability is by Clausius and Mossotti's relation. A single permittivity is a mean over directions, and the single index and the reflectance follow from the mean electronic permittivity. The principal indices are listed lowest first, and the birefringence is their spread.", "Tensors have x along a and y in the plane of a and b, and a Born tensor is that of the atom at its site's listed position, with a row for each direction of the field.", "The listed frequencies are harmonic, at Γ and transverse, with each degenerate set given once. Stability away from Γ wasn't calculated.", "The static permittivity is for a cell that keeps its shape, so it leaves out any part from a piezoelectric strain.", "The remaining notes are on the crystal's structure and ground state.", "In an intermetallic compound, boride, carbide or silicide of a transition metal, the gap in r²SCAN can be too wide as well as too narrow."], "caution": "Some of these results are doubtful; see the notes after them.", "structure": {"cell": {"a": 6.074, "c": 12.105}, "sites": [["Zr", "8c", 0, 0, 0.2413], ["Ni", "8d", 0.2399, 0.25, 0.125], ["Ga", "4a", 0, 0, 0], ["Bi", "4b", 0, 0, 0.5]], "relaxed_in": "r²SCAN", "starting_structure": "a calculated one from the Open Quantum Materials Database"}, "values": {"static_permittivity": 26.1, "electronic_permittivity": 20.5, "ionic_permittivity": 5.64, "refractive_index": 4.53, "principal_refractive_indices": [4.522, 4.522, 4.53], "birefringence": 0.008, "reflectance_below_the_gap": 0.407, "electronic_polarisability_Å3_per_formula_unit": 23.1, "static_permittivity_tensor": [[26.0, 0, 0], [0, 26.0, 0], [0, 0, 26.4]], "electronic_permittivity_tensor": [[20.5, 0, 0], [0, 20.5, 0], [0, 0, 20.5]], "born_charges_e": [{"site": "Zr", "mean": 2.62, "tensor": [[2.74, 0.55, 0], [0.46, 2.49, 0], [0, 0, 2.61]]}, {"site": "Ni", "mean": -3.58, "tensor": [[-3.58, 0, 0], [0, -3.59, -0.21], [0, -0.49, -3.57]]}, {"site": "Ga", "mean": 0.94, "tensor": [[0.98, 0.15, 0], [-0.15, 0.98, 0], [0, 0, 0.85]]}, {"site": "Bi", "mean": 0.98, "tensor": [[0.95, -0.23, 0], [0.23, 0.95, 0], [0, 0, 1.05]]}], "infrared_active_frequencies_cm-1": [85, 103, 117, 129, 160, 171, 184, 200, 201, 203, 211, 236, 242, 242], "permittivity_that_each_adds": [0.04, 0.01, 0.0, 0.06, 0.36, 0.03, 0.14, 1.09, 0.13, 0.35, 0.57, 0.89, 1.3, 0.68], "other_optical_frequencies_cm-1": [84, 151, 175, 177, 194, 206, 211, 233, 233], "highest_polar_longitudinal_frequency_cm-1": 261}, "ground_state": {"method": "r²SCAN", "program": "dft", "energy_above_hull_meV_per_atom": 0, "magnetic_order": "none"}, "notes_on_the_results": {"notes": ["The k-mesh may be coarse for the vibrations. It wasn't refined further, since a small error in their forces would change the static permittivity by under 4%.", "The least direct gap is only 0.63 eV in r²SCAN, whose gaps are usually too narrow, and spin–orbit coupling is left out, so the electronic permittivity and the figures that follow from it may be far off.", "Of the 5.64 that the ions add to the mean permittivity, 1.30 comes from the vibration at 242 cm⁻¹ (kinetic energy 47% Ni and 44% Zr), 1.09 from that at 200 cm⁻¹ (74% Ni and 22% Zr) and 0.89 from that at 236 cm⁻¹ (56% Zr and 32% Ni). The lowest vibration that adds 0.1 or more is at 160 cm⁻¹ (67% Ni, 15% Ga and 15% Zr), and adds 0.36. The polar vibrations' mean frequency, weighted by what each adds and taken over inverse squares, is 212 cm⁻¹. That leaves out those under 129 cm⁻¹, which together add only 0.05.", "The lowest optical vibration's kinetic energy is 69% Bi and 24% Zr, and the highest one's 76% Ni and 20% Zr."]}, "run_times": {"this_property": ["r²SCAN DFPT Γ-point phonons, permittivity and Born charges with their ground state (12 atoms, 200 k-points, further k-points of its own for the field's response): 1.7 min on 16 vCPUs (AMD EPYC)."]}}